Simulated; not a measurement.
{"formula": "Be3(PO4)2·2H2O", "space_group": "C2/c", "property": "infrared spectrum", "method": {"name": "r²SCAN, from the harmonic vibrations at Γ and the Born charges", "program": "dft", "known_error": "In our tests of r²SCAN on 200 measured infrared and Raman lines of 41 crystals, half of the frequencies were within 1.6% and nine in ten within 7%, soft ones worst, but no intensity was compared with a measurement."}, "notes": ["By symmetry, the optical modes are 28Ag + 29Bg, seen in Raman spectra alone; and 27Au + 27Bu, seen in infrared spectra alone.", "Only a few kinds of bond are examined in naming a mode's motion, so it may also stretch others.", "The lines are at their harmonic, transverse frequencies. Stability away from Γ wasn't calculated. Intensities are areas, averaged over directions and for a mole of the formula as it's written. A relative one has the largest as 100, and is null where symmetry forbids the line. Brackets give the direction of the field that is absorbed. Only the main shares of the kinetic energy are given.", "Harmonic stretches of bonds to H lie several per cent above the real ones.", "The remaining notes are on the crystal's structure and ground state.", "The gap in r²SCAN is typically 20 to 30% too narrow, by our tests."], "structure": {"cell": {"a": 15.95, "b": 4.57, "c": 9.531, "beta": 94.36}, "sites": [["Be", "4e", 0, 0.1941, 0.25], ["Be", "8f", 0.2479, 0.0498, 0.1575], ["H", "8f", 0.0651, 0.3904, 0.6878], ["H", "8f", 0.0916, 0.3403, 0.0945], ["P", "8f", 0.1551, 0.0464, 0.3965], ["O", "8f", 0.0462, 0.4254, 0.1458], ["O", "8f", 0.0663, 0.0158, 0.8336], ["O", "8f", 0.1668, 0.0782, 0.0456], ["O", "8f", 0.1757, 0.3706, 0.3941], ["O", "8f", 0.219, 0.1123, 0.8026]], "relaxed_in": "r²SCAN", "starting_structure": "a measured one from the Crystallography Open Database"}, "values": {"infrared_active_lines": 54, "strongest_line_cm-1": 3372, "its_intensity_km_per_mol": 2119, "total_intensity_km_per_mol": 16138, "highest_polar_longitudinal_frequency_cm-1": 3685, "lines": [{"frequency_cm-1": 65, "symmetry": "Bg", "relative_intensity": null, "raman_active": true, "kinetic_energy": "O 73%, P 16%"}, {"frequency_cm-1": 98, "symmetry": "Ag", "relative_intensity": null, "raman_active": true, "kinetic_energy": "O 71%, P 19%"}, {"frequency_cm-1": 104, "symmetry": "Bu (⊥ b)", "relative_intensity": 2, "raman_active": false, "kinetic_energy": "O 80%", "motion": "shifts H₂O groups"}, {"frequency_cm-1": 113, "symmetry": "Ag", "relative_intensity": null, "raman_active": true, "kinetic_energy": "O 87%"}, {"frequency_cm-1": 127, "symmetry": "Bg", "relative_intensity": null, "raman_active": true, "kinetic_energy": "O 81%", "motion": "shifts H₂O groups"}, {"frequency_cm-1": 147, "symmetry": "Au (∥ b)", "relative_intensity": 0, "raman_active": false, "kinetic_energy": "O 87%"}, {"frequency_cm-1": 164, "symmetry": "Bg", "relative_intensity": null, "raman_active": true, "kinetic_energy": "O 79%", "motion": "shifts H₂O groups"}, {"frequency_cm-1": 173, "symmetry": "Ag", "relative_intensity": null, "raman_active": true, "kinetic_energy": "O 81%"}, {"frequency_cm-1": 174, "symmetry": "Au (∥ b)", "relative_intensity": 0, "raman_active": false, "kinetic_energy": "O 81%"}, {"frequency_cm-1": 177, "symmetry": "Bu (⊥ b)", "relative_intensity": 2, "raman_active": false, "kinetic_energy": "O 77%"}, {"frequency_cm-1": 184, "symmetry": "Au (∥ b)", "relative_intensity": 1, "raman_active": false, "kinetic_energy": "O 70%, P 19%"}, {"frequency_cm-1": 189, "symmetry": "Bu (⊥ b)", "relative_intensity": 2, "raman_active": false, "kinetic_energy": "O 82%"}, {"frequency_cm-1": 190, "symmetry": "Bg", "relative_intensity": null, "raman_active": true, "kinetic_energy": "O 87%"}, {"frequency_cm-1": 205, "symmetry": "Ag", "relative_intensity": null, "raman_active": true, "kinetic_energy": "O 78%"}, {"frequency_cm-1": 206, "symmetry": "Bg", "relative_intensity": null, "raman_active": true, "kinetic_energy": "O 75%, P 20%"}, {"frequency_cm-1": 207, "symmetry": "Bu (⊥ b)", "relative_intensity": 0, "raman_active": false, "kinetic_energy": "O 75%"}, {"frequency_cm-1": 212, "symmetry": "Au (∥ b)", "relative_intensity": 0, "raman_active": false, "kinetic_energy": "O 86%"}, {"frequency_cm-1": 219, "symmetry": "Ag", "relative_intensity": null, "raman_active": true, "kinetic_energy": "O 83%"}, {"frequency_cm-1": 225, "symmetry": "Ag", "relative_intensity": null, "raman_active": true, "kinetic_energy": "O 84%"}, {"frequency_cm-1": 230, "symmetry": "Bg", "relative_intensity": null, "raman_active": true, "kinetic_energy": "O 58%, P 31%"}, {"frequency_cm-1": 267, "symmetry": "Bu (⊥ b)", "relative_intensity": 1, "raman_active": false, "kinetic_energy": "O 84%"}, {"frequency_cm-1": 271, "symmetry": "Au (∥ b)", "relative_intensity": 0, "raman_active": false, "kinetic_energy": "O 73%"}, {"frequency_cm-1": 280, "symmetry": "Ag", "relative_intensity": null, "raman_active": true, "kinetic_energy": "O 72%"}, {"frequency_cm-1": 288, "symmetry": "Bg", "relative_intensity": null, "raman_active": true, "kinetic_energy": "O 77%"}, {"frequency_cm-1": 304, "symmetry": "Au (∥ b)", "relative_intensity": 0, "raman_active": false, "kinetic_energy": "O 74%"}, {"frequency_cm-1": 321, "symmetry": "Bg", "relative_intensity": null, "raman_active": true, "kinetic_energy": "O 75%"}, {"frequency_cm-1": 322, "symmetry": "Au (∥ b)", "relative_intensity": 0, "raman_active": false, "kinetic_energy": "O 96%"}, {"frequency_cm-1": 327, "symmetry": "Bu (⊥ b)", "relative_intensity": 1, "raman_active": false, "kinetic_energy": "O 88%"}, {"frequency_cm-1": 338, "symmetry": "Bg", "relative_intensity": null, "raman_active": true, "kinetic_energy": "O 82%"}, {"frequency_cm-1": 342, "symmetry": "Ag", "relative_intensity": null, "raman_active": true, "kinetic_energy": "O 57%, P 19%, H 16%"}, {"frequency_cm-1": 351, "symmetry": "Bu (⊥ b)", "relative_intensity": 0, "raman_active": false, "kinetic_energy": "O 96%"}, {"frequency_cm-1": 369, "symmetry": "Au (∥ b)", "relative_intensity": 1, "raman_active": false, "kinetic_energy": "O 87%"}, {"frequency_cm-1": 370, "symmetry": "Ag", "relative_intensity": null, "raman_active": true, "kinetic_energy": "O 60%, P 20%"}, {"frequency_cm-1": 396, "symmetry": "Bg", "relative_intensity": null, "raman_active": true, "kinetic_energy": "O 91%"}, {"frequency_cm-1": 423, "symmetry": "Ag", "relative_intensity": null, "raman_active": true, "kinetic_energy": "O 89%"}, {"frequency_cm-1": 433, "symmetry": "Bg", "relative_intensity": null, "raman_active": true, "kinetic_energy": "H 87%", "motion": "turns H₂O groups"}, {"frequency_cm-1": 435, "symmetry": "Bu (⊥ b)", "relative_intensity": 8, "raman_active": false, "kinetic_energy": "O 53%, H 28%, Be 17%"}, {"frequency_cm-1": 444, "symmetry": "Au (∥ b)", "relative_intensity": 20, "raman_active": false, "kinetic_energy": "H 69%, O 28%", "motion": "turns H₂O groups"}, {"frequency_cm-1": 446, "symmetry": "Ag", "relative_intensity": null, "raman_active": true, "kinetic_energy": "H 65%, O 29%", "motion": "turns H₂O groups"}, {"frequency_cm-1": 455, "symmetry": "Bu (⊥ b)", "relative_intensity": 9, "raman_active": false, "kinetic_energy": "O 68%, H 26%"}, {"frequency_cm-1": 460, "symmetry": "Au (∥ b)", "relative_intensity": 0, "raman_active": false, "kinetic_energy": "O 79%"}, {"frequency_cm-1": 469, "symmetry": "Ag", "relative_intensity": null, "raman_active": true, "kinetic_energy": "O 54%, Be 27%, P 18%"}, {"frequency_cm-1": 472, "symmetry": "Bu (⊥ b)", "relative_intensity": 14, "raman_active": false, "kinetic_energy": "O 47%, H 37%"}, {"frequency_cm-1": 493, "symmetry": "Bg", "relative_intensity": null, "raman_active": true, "kinetic_energy": "O 75%"}, {"frequency_cm-1": 497, "symmetry": "Au (∥ b)", "relative_intensity": 1, "raman_active": false, "kinetic_energy": "O 66%, Be 19%"}, {"frequency_cm-1": 499, "symmetry": "Bu (⊥ b)", "relative_intensity": 15, "raman_active": false, "kinetic_energy": "O 71%, P 18%"}, {"frequency_cm-1": 511, "symmetry": "Ag", "relative_intensity": null, "raman_active": true, "kinetic_energy": "O 89%"}, {"frequency_cm-1": 518, "symmetry": "Bg", "relative_intensity": null, "raman_active": true, "kinetic_energy": "O 58%, Be 28%"}, {"frequency_cm-1": 520, "symmetry": "Au (∥ b)", "relative_intensity": 3, "raman_active": false, "kinetic_energy": "O 52%, P 27%, Be 20%"}, {"frequency_cm-1": 543, "symmetry": "Au (∥ b)", "relative_intensity": 13, "raman_active": false, "kinetic_energy": "O 57%, P 18%, Be 18%"}, {"frequency_cm-1": 554, "symmetry": "Bu (⊥ b)", "relative_intensity": 7, "raman_active": false, "kinetic_energy": "O 58%, Be 22%, P 20%"}, {"frequency_cm-1": 566, "symmetry": "Bg", "relative_intensity": null, "raman_active": true, "kinetic_energy": "O 57%, Be 31%"}, {"frequency_cm-1": 569, "symmetry": "Ag", "relative_intensity": null, "raman_active": true, "kinetic_energy": "Be 50%, O 34%"}, {"frequency_cm-1": 570, "symmetry": "Bg", "relative_intensity": null, "raman_active": true, "kinetic_energy": "O 74%, Be 17%"}, {"frequency_cm-1": 575, "symmetry": "Au (∥ b)", "relative_intensity": 1, "raman_active": false, "kinetic_energy": "O 47%, Be 34%, P 15%"}, {"frequency_cm-1": 603, "symmetry": "Ag", "relative_intensity": null, "raman_active": true, "kinetic_energy": "O 70%, P 15%"}, {"frequency_cm-1": 625, "symmetry": "Bu (⊥ b)", "relative_intensity": 4, "raman_active": false, "kinetic_energy": "H 51%, O 23%, Be 21%"}, {"frequency_cm-1": 632, "symmetry": "Bg", "relative_intensity": null, "raman_active": true, "kinetic_energy": "H 50%, Be 28%, O 18%"}, {"frequency_cm-1": 665, "symmetry": "Bu (⊥ b)", "relative_intensity": 18, "raman_active": false, "kinetic_energy": "O 36%, Be 36%, H 23%", "motion": "stretches Be–O"}, {"frequency_cm-1": 675, "symmetry": "Au (∥ b)", "relative_intensity": 31, "raman_active": false, "kinetic_energy": "O 53%, Be 36%", "motion": "stretches Be–O"}, {"frequency_cm-1": 676, "symmetry": "Ag", "relative_intensity": null, "raman_active": true, "kinetic_energy": "O 43%, Be 37%, H 17%", "motion": "stretches Be–O"}, {"frequency_cm-1": 684, "symmetry": "Bu (⊥ b)", "relative_intensity": 7, "raman_active": false, "kinetic_energy": "O 38%, Be 38%, H 19%", "motion": "stretches Be–O"}, {"frequency_cm-1": 687, "symmetry": "Ag", "relative_intensity": null, "raman_active": true, "kinetic_energy": "H 50%, O 34%", "motion": "turns H₂O groups"}, {"frequency_cm-1": 698, "symmetry": "Au (∥ b)", "relative_intensity": 0, "raman_active": false, "kinetic_energy": "H 50%, O 25%, Be 22%"}, {"frequency_cm-1": 704, "symmetry": "Bg", "relative_intensity": null, "raman_active": true, "kinetic_energy": "Be 43%, H 35%, O 21%", "motion": "stretches Be–O"}, {"frequency_cm-1": 712, "symmetry": "Bu (⊥ b)", "relative_intensity": 48, "raman_active": false, "kinetic_energy": "Be 43%, O 25%, H 18%", "motion": "stretches Be–O"}, {"frequency_cm-1": 729, "symmetry": "Au (∥ b)", "relative_intensity": 0, "raman_active": false, "kinetic_energy": "Be 43%, H 41%"}, {"frequency_cm-1": 737, "symmetry": "Bu (⊥ b)", "relative_intensity": 24, "raman_active": false, "kinetic_energy": "Be 66%, O 25%", "motion": "stretches Be–O"}, {"frequency_cm-1": 737, "symmetry": "Bg", "relative_intensity": null, "raman_active": true, "kinetic_energy": "Be 50%, O 28%, H 15%", "motion": "stretches Be–O"}, {"frequency_cm-1": 740, "symmetry": "Ag", "relative_intensity": null, "raman_active": true, "kinetic_energy": "Be 53%, H 25%, O 19%", "motion": "stretches Be–O"}, {"frequency_cm-1": 760, "symmetry": "Ag", "relative_intensity": null, "raman_active": true, "kinetic_energy": "O 41%, Be 37%, H 16%", "motion": "stretches Be–O"}, {"frequency_cm-1": 768, "symmetry": "Au (∥ b)", "relative_intensity": 15, "raman_active": false, "kinetic_energy": "Be 45%, O 39%", "motion": "stretches Be–O"}, {"frequency_cm-1": 790, "symmetry": "Bu (⊥ b)", "relative_intensity": 4, "raman_active": false, "kinetic_energy": "O 50%, Be 42%", "motion": "stretches Be–O"}, {"frequency_cm-1": 795, "symmetry": "Bg", "relative_intensity": null, "raman_active": true, "kinetic_energy": "Be 49%, O 42%", "motion": "stretches Be–O"}, {"frequency_cm-1": 810, "symmetry": "Au (∥ b)", "relative_intensity": 14, "raman_active": false, "kinetic_energy": "Be 57%, O 36%", "motion": "stretches Be–O"}, {"frequency_cm-1": 816, "symmetry": "Bg", "relative_intensity": null, "raman_active": true, "kinetic_energy": "Be 44%, O 39%", "motion": "stretches Be–O"}, {"frequency_cm-1": 819, "symmetry": "Bu (⊥ b)", "relative_intensity": 38, "raman_active": false, "kinetic_energy": "Be 70%, O 19%", "motion": "stretches Be–O"}, {"frequency_cm-1": 819, "symmetry": "Ag", "relative_intensity": null, "raman_active": true, "kinetic_energy": "Be 61%, O 23%", "motion": "stretches Be–O"}, {"frequency_cm-1": 832, "symmetry": "Bg", "relative_intensity": null, "raman_active": true, "kinetic_energy": "Be 54%, H 19%, O 18%", "motion": "stretches Be–O"}, {"frequency_cm-1": 877, "symmetry": "Bu (⊥ b)", "relative_intensity": 24, "raman_active": false, "kinetic_energy": "H 59%, Be 24%", "motion": "turns H₂O groups"}, {"frequency_cm-1": 894, "symmetry": "Bg", "relative_intensity": null, "raman_active": true, "kinetic_energy": "Be 41%, H 29%, O 27%", "motion": "stretches Be–O"}, {"frequency_cm-1": 915, "symmetry": "Au (∥ b)", "relative_intensity": 18, "raman_active": false, "kinetic_energy": "H 62%, Be 25%", "motion": "turns H₂O groups"}, {"frequency_cm-1": 933, "symmetry": "Ag", "relative_intensity": null, "raman_active": true, "kinetic_energy": "H 60%, Be 27%", "motion": "turns H₂O groups"}, {"frequency_cm-1": 957, "symmetry": "Ag", "relative_intensity": null, "raman_active": true, "kinetic_energy": "O 58%, P 34%", "motion": "stretches P–O"}, {"frequency_cm-1": 964, "symmetry": "Au (∥ b)", "relative_intensity": 11, "raman_active": false, "kinetic_energy": "O 60%, P 30%", "motion": "stretches P–O"}, {"frequency_cm-1": 975, "symmetry": "Bu (⊥ b)", "relative_intensity": 48, "raman_active": false, "kinetic_energy": "O 51%, P 33%", "motion": "stretches P–O"}, {"frequency_cm-1": 983, "symmetry": "Bg", "relative_intensity": null, "raman_active": true, "kinetic_energy": "O 46%, P 31%", "motion": "stretches P–O"}, {"frequency_cm-1": 1044, "symmetry": "Ag", "relative_intensity": null, "raman_active": true, "kinetic_energy": "O 88%", "motion": "stretches P–O"}, {"frequency_cm-1": 1081, "symmetry": "Bg", "relative_intensity": null, "raman_active": true, "kinetic_energy": "O 78%, Be 18%", "motion": "stretches Be–O and P–O"}, {"frequency_cm-1": 1085, "symmetry": "Au (∥ b)", "relative_intensity": 32, "raman_active": false, "kinetic_energy": "O 81%", "motion": "stretches P–O and Be–O"}, {"frequency_cm-1": 1088, "symmetry": "Bu (⊥ b)", "relative_intensity": 11, "raman_active": false, "kinetic_energy": "O 70%, Be 20%", "motion": "stretches Be–O and P–O"}, {"frequency_cm-1": 1092, "symmetry": "Bu (⊥ b)", "relative_intensity": 72, "raman_active": false, "kinetic_energy": "O 60%, P 36%", "motion": "stretches P–O"}, {"frequency_cm-1": 1103, "symmetry": "Ag", "relative_intensity": null, "raman_active": true, "kinetic_energy": "O 63%, P 34%", "motion": "stretches P–O"}, {"frequency_cm-1": 1116, "symmetry": "Bg", "relative_intensity": null, "raman_active": true, "kinetic_energy": "O 55%, P 40%", "motion": "stretches P–O"}, {"frequency_cm-1": 1136, "symmetry": "Bg", "relative_intensity": null, "raman_active": true, "kinetic_energy": "O 59%, P 40%", "motion": "stretches P–O"}, {"frequency_cm-1": 1139, "symmetry": "Bu (⊥ b)", "relative_intensity": 17, "raman_active": false, "kinetic_energy": "O 64%, P 32%", "motion": "stretches P–O"}, {"frequency_cm-1": 1165, "symmetry": "Au (∥ b)", "relative_intensity": 13, "raman_active": false, "kinetic_energy": "O 63%, P 36%", "motion": "stretches P–O"}, {"frequency_cm-1": 1188, "symmetry": "Ag", "relative_intensity": null, "raman_active": true, "kinetic_energy": "O 61%, P 38%", "motion": "stretches P–O"}, {"frequency_cm-1": 1199, "symmetry": "Au (∥ b)", "relative_intensity": 10, "raman_active": false, "kinetic_energy": "O 58%, P 38%", "motion": "stretches P–O"}, {"frequency_cm-1": 1625, "symmetry": "Bg", "relative_intensity": null, "raman_active": true, "kinetic_energy": "H 93%", "motion": "bends H₂O groups"}, {"frequency_cm-1": 1627, "symmetry": "Bu (⊥ b)", "relative_intensity": 8, "raman_active": false, "kinetic_energy": "H 93%", "motion": "bends H₂O groups"}, {"frequency_cm-1": 1646, "symmetry": "Au (∥ b)", "relative_intensity": 4, "raman_active": false, "kinetic_energy": "H 93%", "motion": "bends H₂O groups"}, {"frequency_cm-1": 1653, "symmetry": "Ag", "relative_intensity": null, "raman_active": true, "kinetic_energy": "H 93%", "motion": "bends H₂O groups"}, {"frequency_cm-1": 3372, "symmetry": "Bu (⊥ b)", "relative_intensity": 100, "raman_active": false, "kinetic_energy": "H 94%", "motion": "stretches O–H"}, {"frequency_cm-1": 3383, "symmetry": "Bg", "relative_intensity": null, "raman_active": true, "kinetic_energy": "H 95%", "motion": "stretches O–H"}, {"frequency_cm-1": 3393, "symmetry": "Au (∥ b)", "relative_intensity": 24, "raman_active": false, "kinetic_energy": "H 94%", "motion": "stretches O–H"}, {"frequency_cm-1": 3393, "symmetry": "Ag", "relative_intensity": null, "raman_active": true, "kinetic_energy": "H 94%", "motion": "stretches O–H"}, {"frequency_cm-1": 3664, "symmetry": "Bu (⊥ b)", "relative_intensity": 13, "raman_active": false, "kinetic_energy": "H 94%", "motion": "stretches O–H"}, {"frequency_cm-1": 3668, "symmetry": "Ag", "relative_intensity": null, "raman_active": true, "kinetic_energy": "H 94%", "motion": "stretches O–H"}, {"frequency_cm-1": 3669, "symmetry": "Au (∥ b)", "relative_intensity": 46, "raman_active": false, "kinetic_energy": "H 94%", "motion": "stretches O–H"}, {"frequency_cm-1": 3669, "symmetry": "Bg", "relative_intensity": null, "raman_active": true, "kinetic_energy": "H 94%", "motion": "stretches O–H"}]}, "ground_state": {"method": "r²SCAN", "program": "dft", "energy_above_hull_meV_per_atom": 0, "magnetic_order": "none"}, "notes_on_the_results": {"notes": ["The Born charges, as means over directions and each element's atoms, are 1.93 for Be, 0.60 for H, 3.48 for P and −1.51 for O. A line's dipole needn't follow from the mean Born charges, since their principal values run from 1.56 to 2.43 for Be, from 0.31 to 1.23 for H and from −2.51 to −0.74 for O."]}, "run_times": {"this_property": ["r²SCAN DFPT Γ-point phonons, permittivity and Born charges with their ground state (38 atoms, 30 k-points, further k-points of its own for the field's response): 67 s on 16 vCPUs (AMD EPYC)."]}}